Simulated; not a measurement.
{"formula": "PtAu2F8", "space_group": "P-1", "property": "lattice thermal conductivity", "of": {"temperature_K": 300}, "method": {"name": "the phonons' Boltzmann equation with three-phonon, four-phonon and isotope scattering, and wave-like tunnelling between branches, on forces from r²SCAN+rVV10", "program": "The DFT code, phono3py 4.13 and FourPhonon 1.3, with our own scripts for the force constants", "known_error": "In our test of r²SCAN+rVV10 near 300 K on 14 crystals of layers or chains, and none of molecules, it was typically a factor of 1.4 from the measured value, and mostly too high."}, "notes": ["The crystal is taken as perfectly ordered, and any mixing of its elements on one kind of site, as in a solid solution, would usually lower the conductivity, and greatly if their masses differ widely.", "The conductivity is a mean over directions, for the perfect lattice as it is at 0 K, whether or not that survives to this temperature.", "The force constants were fitted to the forces in 142 randomly displaced supercells, without the long-range forces of Born charges, for which the crystal's gap in r²SCAN+rVV10 is too narrow.", "Across weak bonds the value is the least sure: in three layered crystals, other random supercells moved it by 11 to 24%, and the ratio of the best direction to the worst by up to 37%.", "The strongest bonds set the cubic forces' share, which says little of a loosely held atom.", "The carriers' medians are weighted by the heat that each mode carries, and that of the free path needn't be the product of the other two. These medians follow whichever modes still carry the heat, so more scattering can raise them.", "The carriers' speed along a direction is only its part that way, and the figures that name no direction are of the mean.", "Branches are counted from the lowest at each wavevector.", "The phonons' mesh has 891 wavevectors, and a listed mode's share of the heat is that of all its equivalent wavevectors together. The modes nearest Γ also stand for the longer waves that the mesh misses, so their shares, and those of the lowest frequencies, depend on the mesh. The four-phonon rates are sampled at random, so the lifetime and share of a mode that is scattered mostly that way can be far off.", "Tunnelling between branches is in the conductivity, and is left out of the shares of the heat and of the medians.", "An element's sites are numbered in the order in which the structure lists them.", "Wavevectors q are in the reciprocal axes of the conventional cell.", "The values leave out spin–orbit coupling."], "caution": "Some of these results are doubtful; see the notes after them.", "structure": {"cell": {"a": 5.386, "b": 5.648, "c": 6.161, "alpha": 82.35, "beta": 76.6, "gamma": 56.22}, "sites": [["Pt", "1a", 0, 0, 0], ["Au", "2i", 0.2531, 0.5163, 0.5904], ["F", "2i", 0.1634, 0.93, 0.2663], ["F", "2i", 0.2153, 0.4015, 0.32], ["F", "2i", 0.2862, 0.614, 0.8807], ["F", "2i", 0.2661, 0.1193, 0.8391]], "relaxed_in": "r²SCAN+rVV10", "starting_structure": "a calculated one from the Alexandria database"}, "values": {"conductivity_W_per_m_K": 1.8, "conductivity_by_axis_W_per_m_K": {"a": 2.1, "b": 1.9, "c": 1.9}, "principal_conductivities_W_per_m_K": [1.1, 1.8, 2.5], "isotopically_pure_conductivity_W_per_m_K": 1.8, "conductivity_in_100_nm_grains_W_per_m_K": 1.5, "conductivity_by_axis_within_one_100_nm_grain_W_per_m_K": {"a": 1.8, "b": 1.6, "c": 1.6}, "frequency_below_which_heat_is_carried_in_100_nm_grains_cm-1": {"50%": 43, "90%": 151}, "percent_of_heat_by_the_lowest_three_branches_in_100_nm_grains": 68, "lattice_thermal_diffusivity_mm2_per_s": 0.7, "isochoric_heat_capacity_MJ_per_m3_K": 2.51, "heat_carriers": {"median_free_path_nm": 11, "median_speed_km_per_s": 1.7, "median_lifetime_ps": 6.3, "percent_of_heat_capacity_that_carries_half_the_heat": 1.5}, "heat_carriers_along_the_best_direction": {"median_speed_km_per_s": 1.4, "median_lifetime_ps": 6.3, "percent_of_heat_capacity_that_carries_half_the_heat": 1.1}, "heat_carriers_along_the_worst_direction": {"median_speed_km_per_s": 1.1, "median_lifetime_ps": 8.3, "percent_of_heat_capacity_that_carries_half_the_heat": 0.48}, "frequency_below_which_heat_is_carried_cm-1": {"50%": 38, "90%": 127}, "percent_of_heat_by_frequency_cm-1": {"0 to 20": 19, "20 to 40": 34, "40 to 60": 20, "60 to 80": 5, "80 to 100": 6, "100 to 120": 5, "120 to 140": 1, "140 to 160": 2, "160 to 180": 2, "180 to 200": 1, "over 200": 4}, "percent_of_heat_by_branch": {"1": 20, "2": 33, "3": 20, "4": 3, "5": 1, "6": 1, "7 to 33": 21}, "modes_that_carry_the_most_heat": [{"branch": 2, "at": "q = (0, 1/11, 0)", "equivalent_wavevectors": 2, "frequency_cm-1": 12, "speed_km_per_s": 1.9, "lifetime_ps": 83, "percent_of_heat": 2.1}, {"branch": 2, "at": "q = (1/9, 1/9, 0)", "equivalent_wavevectors": 2, "frequency_cm-1": 13, "speed_km_per_s": 2.0, "lifetime_ps": 52, "percent_of_heat": 1.7}, {"branch": 3, "at": "q = (0, 1/11, 0)", "equivalent_wavevectors": 2, "frequency_cm-1": 17, "speed_km_per_s": 2.7, "lifetime_ps": 32, "percent_of_heat": 1.6}, {"branch": 3, "at": "q = (0, 0, 1/9)", "equivalent_wavevectors": 2, "frequency_cm-1": 18, "speed_km_per_s": 3.0, "lifetime_ps": 25, "percent_of_heat": 1.5}, {"branch": 2, "at": "q = (0, 0, 1/9)", "equivalent_wavevectors": 2, "frequency_cm-1": 11, "speed_km_per_s": 2.0, "lifetime_ps": 52, "percent_of_heat": 1.4}, {"branch": 2, "at": "q = (1/9, 2/99, 0)", "equivalent_wavevectors": 2, "frequency_cm-1": 13, "speed_km_per_s": 1.9, "lifetime_ps": 50, "percent_of_heat": 1.4}, {"branch": 3, "at": "q = (1/9, 1/9, 0)", "equivalent_wavevectors": 2, "frequency_cm-1": 27, "speed_km_per_s": 3.5, "lifetime_ps": 14, "percent_of_heat": 1.3}, {"branch": 1, "at": "q = (0, 1/11, 0)", "equivalent_wavevectors": 2, "frequency_cm-1": 10, "speed_km_per_s": 1.8, "lifetime_ps": 56, "percent_of_heat": 1.3}], "heat_capacity_weighted_anharmonic_linewidth_percent_of_frequency": 4.2, "that_linewidth_without_four_phonon_scattering_percent": 2.5, "cubic_forces_at_classical_thermal_displacements_percent_of_harmonic": 17, "four_phonon_percent_of_heat_carrying_phonons_scattering": 21, "tunnelling_percent_of_conductivity": 11}, "ground_state": {"method": "r²SCAN+rVV10", "program": "dft", "energy_above_hull_meV_per_atom": 46, "magnetic_order": "none"}, "notes_on_the_results": {"notes": ["The direction of the lowest principal value lies 34° from the normal to a and c.", "The conductivity would be 33% higher without four-phonon scattering, and 2% lower in the relaxation-time approximation.", "Our own correction for the longest sound waves, which phono3py's mesh samples poorly, gives 10% of the conductivity.", "The grains' walls are taken to scatter every phonon. The conductivity in grains includes 0.20 W/(m K) of tunnelling, which was calculated again with the walls' scattering added to the modes' widths. The values by axis within one grain include tunnelling.", "Tunnelling isn't calculated again for the mean values without four-phonon scattering and with one isotope of each element, but is held at 0.20 W/(m K).", "By the fitted force constants, the lowest optical mode at Γ is 61 cm⁻¹, with 68% of its kinetic energy on F (41% on F4 and 15% on F1) and 32% on Au; and the lowest mode of the waves that double the cell, at q = (1/2, 0, 0), is 34 cm⁻¹, with 67% of its kinetic energy on Au, 17% on F and 16% on Pt. Under 40 cm⁻¹ the fit can be off by tens of cm⁻¹, and can hide a weak instability. A mode can be low because its atoms are heavy, so these shares needn't show which atom is held most loosely.", "At 300 K its phonons are strongly damped. Heat then also shifts their frequencies, which is left out, and can change the value by a third or more.", "A separate calculation of its harmonic spectrum, by frozen waves, found no imaginary mode at its own wavevectors.", "The remaining notes are on the crystal's structure and ground state.", "In r²SCAN+rVV10, a gap as narrow as this crystal's is often half the real one, or less."]}, "run_times": {"this_property": ["Drawing of randomly displaced supercells: 4 s on 4 vCPUs (Intel Xeon).", "r²SCAN+rVV10 single point, 146 runs: from 9 s (33 atoms, 36 k-points) to 1.9 min (55 atoms, 36 k-points) on 16 vCPUs, summing to 66 min.", "phono3py and FourPhonon, phonon Boltzmann transport with three-phonon scattering and randomly sampled four-phonon processes, after a fit of force constants to given forces (11 atoms, 891 three-phonon q-points): 9.9 min on 16 vCPUs (AMD EPYC).", "Together these used 20 vCPU-hours."]}}